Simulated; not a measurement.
{"material": "amorphous SiO₂/largely crystalline HfO₂ with an oxide layer of 50% Be and 50% La, at 3.6×10¹⁴ cations/cm²", "family": "thinner and thicker dipole layers between amorphous silica and largely crystalline hafnia", "design": {"dopant": "La", "codopant": "Be", "share": 50, "cations": 4}, "added_cations_1e14_per_cm2": {"Be": 1.81, "La": 1.81}, "method": "Learned potentials made this structure. NEP89 quenched the two films, and PET-MAD relaxed them, and then, with every mass set to 25 u, melted the middle of the stack at 5000 K, held it at 3200 K for 4.5 ps, cooled it to 1400 K in 9 ps and then to 100 K, and relaxed it. r²SCAN at 500 eV (PAW, Γ point, dipole correction) then relaxed it for up to 12 steps, towards 0.12 eV/Å. Atoms tagged 0 stayed where the potentials put them, and those tagged 2 moved as one body. The undoped stacks' and crystalline oxides' values were calculated beforehand in the DFT code, with the same PAW files. A threshold shift is the vacuum step of a blank, which is the same stack with a layer of HfO₂, less this stack's. The blank's layer has as many cations as this one. What HSE06 adds to the blank is taken from a blank with eight. No cell was tested for whether bonds still join the silica to the hafnia.", "check_against_measurements": "At this dose the method failed its check. With La, Al and Y, mean shifts from the blank were 0.165 V off, where predicting no shift gives 0.166, though the three came out in the measured order. From the stack with no layer, which wasn't the check's zero, they were 0.05 V off. The measured values were interpolated or scaled from other doses, and the other elements and quantities are unchecked at this one. No measured shift was compared for Be. Measured with La alone, in other stacks: −55 mV for each 10¹⁴/cm² (Suarez-Segovia et al., IEEE Electron Device Letters), and −0.35 V from a cap of unknown dose (Sato et al., VLSI Symposium 2008).", "limits": "There is no silicon channel, gate metal or fixed charge, and the layer was put at the interface by hand. The potentials have no explicit long-range electrostatics. PET-MAD's energies favour large dipoles more than r²SCAN's do, so it probably exaggerates differences between layers. The slab's free faces can set its gap. The melt's height is fixed by an assumed volume for each oxide, which the added thickness mostly repeats.", "note": "This is one small glass. Its step scatters from glass to glass by 0.6 to 1.2 V, depending on the layer, so only the mean of many is a prediction. A state's shares are as the DFT code divides it among the atoms, and another division would give other shares.", "zero_of_the_shifts": "The blank only adds HfO₂ to HfO₂, which should shift nothing, yet its vacuum step lies 0.21 ± 0.05 V from that of the stack with no layer, for an unknown cause. So the zero of these shifts is unsure by about that much, and those from the blank were mostly more negative than the measured ones.", "threshold_shift_of_all_cells_V": {"mean": -0.301, "standard_error": 0.077, "cells": 127, "mean_from_the_stack_with_no_layer": -0.089}, "r2SCAN": {"vacuum_step_hafnia_less_silica_eV": -0.442, "slab_gap_eV": 4.549, "highest_filled_state_shares": {"O": 0.95, "Si": 0.0, "Hf": 0.05, "La": 0.0, "Be": 0.0}, "lowest_empty_state_shares": {"O": 0.44, "Si": 0.02, "Hf": 0.51, "La": 0.03, "Be": 0.0}, "threshold_shift_V": -1.424, "largest_force_left_eV_per_angstrom": 0.477, "dopants": {"Be": {"effective_coordination_number": 2.99, "oxygen_bond_angstrom": 1.549, "share_of_its_oxygens_on_Si": 0.0, "share_of_its_oxygens_on_Hf": 1.0}, "La": {"effective_coordination_number": 4.74, "oxygen_bond_angstrom": 2.36, "share_of_its_oxygens_on_Si": 0.3, "share_of_its_oxygens_on_Hf": 0.8}}, "Si_O_Si_bridges": 46, "oxygens_on_one_Si": 4, "O_O_bonds": 0}, "structure_from_the_learned_potentials": {"cell_angstrom": [10.5, 10.5, 27.0], "elements": "O Si O O Si Si O O O O O Si O Si O Si O O Si O O O O Si Si O Si O Si O Si O O O Si Si O O Si O O O Si O Si O Si Si Si O O O Si Si O O O Si O O O O O O O Si O O O O O O O O O Hf Hf O O O O O O O O Hf O O O O O O O Hf O O O O O O Hf Hf O O O O Hf O Hf Hf O O O Hf Hf O O O O Hf O O O Hf O Hf O O O Hf Hf Hf O Hf O Hf O Hf Hf Hf Hf O O Hf La O O O Be O Be O La", "tags": "100000110010011000101101101111001010101110010001001100001110001000001010212211122222122112221212211112211111122111121221112122222222221111221111111111111", "positions_angstrom": [[8.431, 9.426, 9.438], [5.124, 1.172, 6.037], [5.323, 3.706, 8.375], [8.865, 1.651, 5.74], [7.66, 2.62, 6.259], [10.136, 1.412, 6.71], [7.719, 1.845, 12.049], [3.782, 0.613, 10.057], [8.237, 4.099, 6.006], [4.528, 6.225, 8.381], [1.078, 9.325, 13.534], [8.641, 9.618, 7.867], [7.549, 8.554, 5.015], [3.683, 1.171, 11.548], [3.137, 2.696, 11.716], [0.167, 6.698, 8.401], [8.772, 8.165, 7.165], [3.753, 8.69, 8.842], [2.866, 9.977, 9.288], [9.89, 0.076, 7.588], [9.73, 3.906, 10.014], [5.15, 1.281, 12.273], [0.75, 8.021, 7.605], [9.458, 6.98, 11.415], [2.108, 9.3, 12.242], [2.434, 0.303, 7.901], [7.291, 8.756, 10.37], [7.99, 7.61, 11.236], [2.287, 3.622, 10.672], [3.308, 4.449, 9.782], [5.025, 7.752, 8.426], [9.002, 6.321, 5.197], [6.207, 1.774, 10.044], [10.246, 2.674, 7.739], [9.297, 1.502, 11.943], [6.013, 2.256, 8.572], [2.091, 3.072, 15.127], [3.163, 4.462, 6.978], [10.356, 2.553, 9.378], [1.279, 4.579, 11.528], [6.696, 9.944, 11.283], [3.552, 1.296, 5.657], [1.809, 5.321, 6.676], [2.901, 0.227, 12.567], [9.44, 5.14, 6.225], [1.423, 5.681, 8.228], [2.34, 0.419, 6.291], [10.178, 4.204, 11.554], [8.935, 7.883, 5.556], [7.305, 10.165, 7.142], [1.854, 9.526, 10.539], [10.039, 2.873, 12.464], [4.047, 4.688, 8.37], [1.264, 8.144, 6.056], [5.156, 1.198, 7.675], [0.493, 4.634, 5.955], [6.163, 8.01, 9.519], [6.512, 1.037, 11.426], [9.725, 1.364, 10.331], [9.471, 5.82, 7.702], [0.996, 1.225, 5.885], [10.416, 8.448, 5.152], [9.226, 5.43, 11.972], [2.024, 6.709, 5.809], [6.22, 2.295, 5.547], [6.49, 9.203, 6.094], [7.465, 2.416, 7.863], [5.609, 8.139, 6.95], [10.277, 6.999, 9.983], [2.268, 9.375, 5.768], [1.449, 2.591, 9.741], [5.518, 10.246, 5.36], [4.573, 5.1, 21.935], [0.466, 1.572, 18.282], [7.057, 10.349, 20.167], [8.532, 3.349, 21.554], [10.116, 6.928, 17.517], [5.857, 8.4, 18.36], [9.99, 7.531, 12.842], [1.807, 3.346, 20.168], [4.575, 8.598, 21.931], [7.054, 3.35, 20.171], [9.78, 3.358, 19.967], [4.575, 1.599, 21.932], [7.303, 5.201, 14.381], [5.942, 5.1, 20.462], [4.533, 10.351, 19.974], [10.221, 7.759, 15.463], [6.392, 1.949, 14.905], [1.808, 6.846, 20.17], [2.133, 1.594, 21.982], [9.827, 1.601, 21.92], [8.479, 1.39, 18.127], [0.694, 5.096, 20.453], [0.356, 10.477, 16.066], [7.387, 8.6, 21.982], [2.132, 5.094, 21.983], [9.502, 0.25, 12.894], [5.623, 6.905, 16.243], [5.632, 1.641, 18.184], [1.567, 1.601, 16.473], [0.697, 8.595, 20.451], [4.529, 6.851, 19.976], [3.048, 1.911, 17.91], [8.642, 8.501, 17.802], [8.348, 10.348, 16.044], [7.026, 1.402, 16.632], [10.409, 2.934, 16.144], [9.687, 9.518, 14.49], [0.698, 1.595, 20.45], [7.388, 1.598, 21.981], [0.143, 5.191, 14.593], [7.92, 8.237, 14.619], [7.049, 8.493, 16.54], [4.164, 3.636, 17.96], [2.133, 8.597, 21.982], [5.818, 10.154, 16.486], [7.056, 6.849, 20.172], [1.81, 10.347, 20.165], [8.892, 6.349, 14.426], [7.714, 3.467, 16.957], [3.178, 5.273, 18.027], [9.826, 5.101, 21.927], [9.498, 3.228, 17.875], [9.828, 8.598, 21.922], [8.533, 6.847, 21.555], [4.528, 3.354, 19.976], [9.78, 6.85, 19.966], [7.386, 5.099, 21.985], [3.278, 3.345, 21.56], [8.534, 10.348, 21.552], [5.945, 1.598, 20.46], [9.783, 10.35, 19.966], [3.28, 10.345, 21.558], [0.615, 8.707, 18.315], [6.624, 5.005, 16.211], [3.269, 0.528, 15.911], [4.42, 6.894, 17.909], [3.279, 6.845, 21.56], [5.946, 8.6, 20.46], [4.243, 0.077, 17.693], [5.762, 5.138, 18.308], [10.453, 5.053, 18.217], [9.665, 10.303, 17.784], [1.698, 7.049, 14.355], [4.91, 3.86, 16.107], [2.843, 7.909, 12.498], [3.323, 8.716, 17.781], [1.897, 8.268, 17.552], [1.629, 7.014, 16.772], [0.689, 3.839, 15.142], [8.389, 6.234, 16.513], [4.284, 2.2, 14.489]]}, "structure_after_r2SCAN": {"cell_angstrom": [10.5, 10.5, 27.0], "elements": "O Si O O Si Si O O O O O Si O Si O Si O O Si O O O O Si Si O Si O Si O Si O O O Si Si O O Si O O O Si O Si O Si Si Si O O O Si Si O O O Si O O O O O O O Si O O O O O O O O O Hf Hf O O O O O O O O Hf O O O O O O O Hf O O O O O O Hf Hf O O O O Hf O Hf Hf O O O Hf Hf O O O O Hf O O O Hf O Hf O O O Hf Hf Hf O Hf O Hf O Hf Hf Hf Hf O O Hf La O O O Be O Be O La", "tags": "100000110010011000101101101111001010101110010001001100001110001000001010212211122222122112221212211112211111122111121221112122222222221111221111111111111", "positions_angstrom": [[8.402, 9.448, 9.438], [5.124, 1.172, 6.037], [5.323, 3.706, 8.375], [8.865, 1.651, 5.74], [7.66, 2.62, 6.259], [10.136, 1.412, 6.71], [7.906, 1.419, 12.095], [3.868, 0.672, 10.01], [8.237, 4.099, 6.006], [4.528, 6.225, 8.381], [1.529, 9.148, 13.472], [8.641, 9.618, 7.867], [7.549, 8.554, 5.015], [3.81, 1.221, 11.52], [3.244, 2.736, 11.681], [0.167, 6.698, 8.401], [8.772, 8.165, 7.165], [3.753, 8.69, 8.842], [2.929, 10.019, 9.276], [9.89, 0.076, 7.588], [9.811, 4.008, 9.972], [5.292, 1.358, 12.216], [0.75, 8.021, 7.605], [9.533, 7.108, 11.373], [2.434, 9.271, 12.125], [2.434, 0.303, 7.901], [7.271, 8.703, 10.333], [8.02, 7.62, 11.218], [2.34, 3.638, 10.666], [3.343, 4.496, 9.793], [5.025, 7.752, 8.426], [9.002, 6.321, 5.197], [6.384, 1.783, 10.026], [10.246, 2.674, 7.739], [9.504, 1.51, 11.913], [6.013, 2.256, 8.572], [2.591, 3.498, 14.862], [3.163, 4.462, 6.978], [10.412, 2.631, 9.361], [1.35, 4.588, 11.526], [6.527, 9.844, 11.182], [3.552, 1.296, 5.657], [1.809, 5.321, 6.676], [3.044, 0.253, 12.492], [9.44, 5.14, 6.225], [1.423, 5.681, 8.228], [2.34, 0.419, 6.291], [10.235, 4.304, 11.521], [8.935, 7.883, 5.556], [7.305, 10.165, 7.142], [1.947, 9.547, 10.51], [9.955, 3.0, 12.415], [4.047, 4.688, 8.37], [1.264, 8.144, 6.056], [5.156, 1.198, 7.675], [0.493, 4.634, 5.955], [6.212, 7.9, 9.467], [6.601, 0.934, 11.363], [9.789, 1.437, 10.28], [9.471, 5.82, 7.702], [0.996, 1.225, 5.885], [10.416, 8.448, 5.152], [9.388, 5.58, 11.958], [2.024, 6.709, 5.809], [6.22, 2.295, 5.547], [6.49, 9.203, 6.094], [7.465, 2.416, 7.863], [5.609, 8.139, 6.95], [10.299, 7.085, 9.93], [2.268, 9.375, 5.768], [1.51, 2.638, 9.704], [5.518, 10.246, 5.36], [5.179, 5.534, 21.644], [1.058, 1.986, 18.0], [7.663, 10.782, 19.877], [9.138, 3.783, 21.264], [10.405, 7.363, 17.445], [6.346, 8.832, 18.093], [10.146, 7.789, 12.674], [2.413, 3.779, 19.878], [5.181, 9.031, 21.641], [7.66, 3.784, 19.881], [10.386, 3.791, 19.676], [5.181, 2.032, 21.642], [7.756, 5.642, 14.231], [6.548, 5.534, 20.171], [5.138, 10.785, 19.684], [10.869, 7.908, 15.49], [6.934, 2.563, 14.739], [2.413, 7.279, 19.88], [2.739, 2.027, 21.692], [10.433, 2.035, 21.63], [9.059, 1.833, 17.897], [1.3, 5.53, 20.163], [1.084, 10.746, 15.889], [7.993, 9.034, 21.692], [2.738, 5.527, 21.693], [10.188, 0.428, 12.813], [6.046, 7.348, 16.032], [6.247, 2.107, 17.903], [2.164, 1.968, 16.196], [1.303, 9.029, 20.161], [5.135, 7.285, 19.686], [3.608, 2.313, 17.666], [9.118, 9.002, 17.669], [9.039, 10.83, 15.798], [7.654, 1.827, 16.361], [10.895, 3.161, 15.839], [10.272, 9.721, 14.406], [1.303, 2.029, 20.16], [7.994, 2.032, 21.691], [0.575, 5.444, 14.39], [8.539, 8.601, 14.561], [7.501, 8.856, 16.408], [4.639, 4.108, 17.745], [2.739, 9.031, 21.692], [6.45, 10.605, 16.212], [7.662, 7.282, 19.882], [2.416, 10.78, 19.875], [9.395, 6.659, 14.334], [8.285, 3.936, 16.736], [3.626, 5.672, 17.989], [10.432, 5.535, 21.637], [10.076, 3.633, 17.596], [10.433, 9.031, 21.632], [9.139, 7.281, 21.265], [5.133, 3.788, 19.686], [10.386, 7.284, 19.676], [7.991, 5.532, 21.694], [3.884, 3.778, 21.27], [9.139, 10.781, 21.262], [6.55, 2.032, 20.17], [10.389, 10.783, 19.676], [3.886, 10.779, 21.268], [1.184, 9.004, 17.974], [7.054, 5.418, 16.065], [3.935, 1.082, 15.59], [4.714, 7.397, 17.603], [3.885, 7.279, 21.27], [6.551, 9.033, 20.17], [4.865, 0.592, 17.43], [6.251, 5.519, 18.04], [11.025, 5.489, 17.866], [10.265, 10.752, 17.539], [2.404, 7.049, 14.257], [5.262, 4.447, 15.842], [3.332, 7.966, 12.269], [3.841, 9.393, 17.746], [2.527, 8.868, 17.177], [2.971, 7.603, 16.377], [1.138, 4.105, 14.873], [8.73, 6.716, 16.472], [4.836, 2.794, 14.23]]}, "run_times": ["melt and quench of 2 cells with the learned potential PET-MAD, 64 runs (153 atoms): 1,815 to 4,744 s each on 4 vCPUs (AMD EPYC, Intel Xeon).", "r²SCAN relaxation, 127 runs (153 atoms): 96 to 649 s each on 16 vCPUs (AMD EPYC, Intel Xeon).", "HSE06 single point, 4 runs (153 atoms): 370 to 755 s each on 16 vCPUs (AMD EPYC, Intel Xeon)."]}